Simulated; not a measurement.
{"formula": "BaGaGeH", "space_group": "P3m1", "property": "spin–orbit splittings at the band edges", "method": {"name": "r²SCAN with spin–orbit coupling", "program": "dft", "known_error": "In our tests on 11 semiconductors with no atom heavier than tellurium, r²SCAN's split-off energies were typically 5% under the measured ones (in Carrier and Wei, arXiv:cond-mat/0403409), while its gaps are usually too narrow, and its spin splittings have had only one test against measurement (Sakano et al., arXiv:1205.3005)."}, "notes": ["The bands, and so the gap, were made self-consistent with spin–orbit coupling, with no atom moved."], "values": {"r²SCAN_gap_without_the_coupling_eV": 0.57, "r²SCAN_gap_with_the_coupling_eV": 0.5, "valence_top_at": "A", "conduction_bottom_at": "A", "valence_spin_splitting_meV": 0, "valence_spin_splitting_coefficient_α_eV_Å": "under 0.05", "conduction_spin_splitting_meV": 0, "conduction_spin_splitting_coefficient_α_eV_Å": 0.18}, "structure": {"cell": {"a": 4.326, "c": 5.252}, "sites": [["Ba", "1a", 0, 0, 0], ["Ga", "1b", "1/3", "2/3", 0.4523], ["Ge", "1c", "2/3", "1/3", 0.5525], ["H", "1b", "1/3", "2/3", 0.1246]], "relaxed_in": "r²SCAN", "starting_structure": "a calculated one from the Materials Project"}, "ground_state": {"method": "r²SCAN", "program": "dft", "energy_above_hull_meV_per_atom": 0, "magnetic_order": "none"}, "notes_on_the_results": {"notes": ["Without the coupling, the valence edge at A has three levels within 22 meV. With it, the second pair of levels there lies 54 meV lower than the first, and the third 192 meV lower. The closest fit to one threefold level has a split-off energy of 164 meV. That doesn't count as a value, since the fit misses one of the levels by 20 meV.", "Without the coupling, the conduction edge isn't a threefold level that lies clear of the other bands, so it gets no split-off energy.", "Spins at the valence edge: the band's two branches lie within 1 meV of each other. Near A they have no splitting that is linear in k, or one with a coefficient under 0.05 eV Å.", "Spins at the conduction edge: the band's two branches lie within 1 meV of each other. Near A they part by 2αk, with a linear coefficient α of 0.18 eV Å across [0 0 1] and next to nothing along it. The spins circle round the point at right angles to k, in Rashba's pattern. Their component along any one axis makes up at most 50% of their squared length, with each direction of k weighted by its splitting squared. By the same measure, Rashba's pattern makes up 100%.", "The remaining notes are on the crystal's structure and ground state.", "At its size, the gap in r²SCAN is typically 20 to 40% too narrow, by our tests, and can be under half the real one."]}, "run_times": {"this_property": ["r²SCAN+SOC single point with band energies (4 atoms, 240 k-points, with a search for the band edges over many further k-points): 12 s on 16 vCPUs (AMD EPYC)."]}}